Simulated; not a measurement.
{"formula": "Cu2HgSiS4", "space_group": "Pmn2_1", "property": "point defect", "of": {"defect": "N on S's site", "site": ["S", "2a", 0, 0.3576, 0.0893]}, "method": {"name": "HSE06 supercell at one k-point, with the atoms held where r²SCAN left them after a search in PBEsol, and corrected for its size", "program": "VASP 6.6.1, with our DFT code for the band gap and the permittivities, and pydefect 0.10.1 for the correction", "known_error": "Only two deep acceptors' levels were checked, which were 0.06 and 0.13 eV deeper than measured; it binds localised holes less deeply than our study in r²SCAN, by up to 2 eV in the widest gaps."}, "notes": ["VASP then ran HSE06 on three of the defect's structures and on the perfect cell, with the atoms held. Those are the states that were stable in r²SCAN or might become so, and the hybrid hasn't tested any other charge. The valence-band top is the perfect cell's highest level, moved by r²SCAN's step from its k-point to the true top, and the gap of 1.6 eV is HSE06's by our DFT code. These values leave out spin–orbit coupling, which hardly changes the ground state's gap.", "Only the nearest neighbours are listed, so longer bonds may be left out.", "The remaining notes are on the crystal's structure and ground state.", "r²SCAN puts Cu's and Ag's filled d levels too high, so such a compound's gap is typically 0.6 to 1.1 eV too narrow, and can close."], "values": {"host_band_gap_eV": 1.64, "stable_charges": [0, -1], "further_charges_may_be_stable": true, "transition_levels": [{"charges": "0/-1", "above_valence_band_eV": 0.55, "below_conduction_band_eV": 1.09}]}, "structure": {"cell": {"a": 7.609, "b": 6.447, "c": 6.266}, "sites": [["Cu", "4b", 0.2489, 0.1734, 0], ["Hg", "2a", 0, 0.3478, 0.4948], ["Si", "2a", 0, 0.6813, 0.0055], ["S", "2a", 0, 0.3576, 0.0893], ["S", "2a", 0, 0.7116, 0.6647], ["S", "4b", 0.2228, 0.8407, 0.1362]], "relaxed_in": "r²SCAN", "starting_structure": "a calculated one from the Materials Project"}, "ground_state": {"method": "r²SCAN", "program": "our DFT code", "energy_above_hull_meV_per_atom": 0, "magnetic_order": "none"}, "notes_on_the_results": {"notes": ["Charges from +1 to −1 were calculated, in a supercell of 64 atoms whose images lie 11.8 Å apart. There, at one mean-value k-point, away from Γ, VASP relaxed eight defect structures with PBEsol, and then, with r²SCAN, the best at each charge that the defect held. A relaxation stops, often at its first step in the second functional, once it is predicted to gain under 4 meV more in the first or 8 meV in the second, and that gain is counted. One that runs out of steps may have up to 50 meV left. The size correction (after Kumagai and Oba) uses a static permittivity of 10.2 to 15.0 by axis. Of three sites it is on the one that is lowest at a charge of −1, by 0.01 and 0.03 eV in PBEsol. Its other charges were started only there, and on another site its levels may differ.", "As the Fermi level rises through the gap, the defect's charge goes from 0 to −1. (0/−1) lies 0.55 eV above the valence-band top and 1.09 eV below the conduction-band bottom. No positive state was found to be stable in the gap (but no starting structure put a second hole into the first one's distortion).", "Counting from the valence-band top, the study from r²SCAN's energies, in the same gap, has (0/−1) at 0.52 eV. That study's energy at a charge of 0 isn't plain r²SCAN's, whose self-interaction tends to spread a carrier. The trapped hole's energy is taken from its orbital, as calculated in the same structure without that carrier.", "At a charge of −1, it has 1 Si at 1.69 Å, 2 Cu at 1.99 Å and 1 Hg at 2.21 Å, where S had 1 Si at 2.15 Å, 2 Cu at 2.30 Å and 1 Hg at 2.54 Å. At a charge of 0, with one unpaired electron and 75% of the atoms' spin on two Cu and one N, it has 1 Si at 1.71 Å, 2 Cu at 1.94 Å and 1 Hg at 2.28 Å, where S had 1 Si at 2.15 Å, 2 Cu at 2.30 Å and 1 Hg at 2.54 Å.", "With self-interaction taken out, the study in r²SCAN traps a hole 0.52 eV from the valence-band top, at a charge of 0. Methods can differ by half an eV or more on such a carrier, even on one structure."]}, "run_times": {"this_property": ["Our DFT code, r²SCAN single point (16 atoms, 36 k-points): 13 s on 4 vCPUs (AMD EPYC).", "Our DFT code, HSE06 single point with band energies (16 atoms, 54 k-points, bands at 2 k-points): 2.4 min on 16 vCPUs (AMD EPYC).", "Our DFT code, r²SCAN single point with band energies (16 atoms, 64 k-points, bands at 4 k-points): 13 s on 4 vCPUs (AMD EPYC).", "Our DFT code, r²SCAN DFPT Γ-point phonons, permittivity and Born charges with their ground state (16 atoms, 120 k-points, 504-point k-mesh for the density and further k-points of its own for the field's response): 3.1 min on 16 vCPUs (AMD EPYC).", "pydefect, finite-size charge corrections, 12 runs: 2 s each on 4 vCPUs, summing to 24 s.", "Its runs, timed or not, include those on the perfect crystal, and the semilocal search for the defect's structures."]}}